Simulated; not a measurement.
{"formula": "Li2PbO2", "space_group": "P-1", "property": "relaxed structure and formation energy", "method": {"name": "r²SCAN", "program": "dft", "known_error": "On oxides and halides in our tests, it missed measured formation enthalpies by 0.07 eV per atom and volumes by 1% on average. Its competing phases and elements may have used any of our builds. Put on one zero, their energies agreed within 0.13 meV per atom in nine of ten, but about one magnetic run in fifty ended in another state."}, "notes": ["The values with spin–orbit coupling rest on a further run, with no atom moved. All the others leave it out. In our tests on four compounds of Pb, formation energies lay 0.12 eV per atom below measured enthalpies on average without the coupling, and 0.03 below with it.", "The hull is built from a list of measured and predicted phases of these elements, in the same method. Most of those were relaxed by a learned potential and then loosely by DFT, which in a few left the potential's cell as it was.", "Without spin–orbit coupling, which lowers free atoms of Tl, Pb, Bi and Po, the cohesive energy is too high.", "A label such as Li1 counts that element's sites, in the structure's order.", "The formation energy is relative to bcc Li, fcc Pb and O₂ molecules.", "Our list of phases has no other structure of this formula, so none was compared.", "The gap in r²SCAN is typically 20 to 30% too narrow, by our tests."], "values": {"formation_energy_eV_per_atom": -1.642, "energy_above_hull_meV_per_atom": 46, "cohesive_energy_eV_per_atom": 3.97, "band_gap_eV": 2.34, "gap_is_direct": true, "least_direct_gap_eV": 2.34, "density_g_per_cm3": 6.19, "volume_Å3_per_atom": 13.59, "magnetic_order": "none", "formation_energy_with_spin_orbit_eV_per_atom": -1.603, "band_gap_with_spin_orbit_eV": 2.28, "least_direct_gap_with_spin_orbit_eV": 2.28, "dimensions_of_bonding": 3, "is_polar": false, "nearest_neighbours_Å": {"Li–O": 1.86, "Pb–O": 2.16}, "neighbours": {"Li1 and Li2": "3 O at 1.86 to 1.99 Å [LiO₃, with angles of 100 to 127°]", "Li3": "4 O at 1.89 to 2.10 Å [LiO₄, with angles of 97 to 149°]", "Li4": "4 O at 1.97 to 2.09 Å [LiO₄, with angles of 94 to 151°]", "Pb1 and Pb2": "3 O at 2.16 to 2.30 Å [distorted PbO₃ trigonal pyramid]", "O1 and O3": "4 Li at 1.86 to 2.09 Å and 1 Pb at 2.16 to 2.18 Å", "O2": "3 Li (1 at 1.90, 1 at 2.06 and 1 at 2.10 Å) and 2 Pb at 2.23 and 2.30 Å", "O4": "3 Li (1 at 1.88 and 2 at 1.99 Å) and 2 Pb at 2.24 and 2.25 Å"}, "shortest_distances_of_other_pairs_Å": {"Li–Li": 2.27, "Li–Pb": 2.86, "Pb–Pb": 3.36}, "lowest_mixture_of_other_formulas": [{"formula": "Li2O", "space_group": "Fm-3m", "share_of_atoms": 0.6, "formation_energy_eV_per_atom": -1.982, "structure_is_from": "the Materials Project"}, {"formula": "PbO", "space_group": "P4/nmm", "share_of_atoms": 0.4, "formation_energy_eV_per_atom": -1.248, "structure_is_from": "the Materials Project"}], "energy_above_that_mixture_meV_per_atom": 46}, "structure": {"cell": {"a": 6.228, "b": 6.808, "c": 7.74, "alpha": 73.25, "beta": 74.89, "gamma": 60.89}, "sites": [["Li", "2i", 0.1648, 0.2497, 0.1572], ["Li", "2i", 0.2, 0.365, 0.4826], ["Li", "2i", 0.2664, 0.5072, 0.8235], ["Li", "2i", 0.3243, 0.5542, 0.1146], ["Pb", "2i", 0.2565, 0.9902, 0.8424], ["Pb", "2i", 0.2649, 0.7615, 0.4526], ["O", "2i", 0.0422, 0.5992, 0.6394], ["O", "2i", 0.0462, 0.7821, 0.9604], ["O", "2i", 0.4507, 0.2807, 1.0075], ["O", "2i", 0.4633, 0.432, 0.3478]], "relaxed_in": "r²SCAN", "before_relaxation": {"source": "a guess, made by putting other elements into another crystal's structure, and relaxing or resizing it with learned potentials", "space_group": "P-1", "cell": {"a": 6.281, "b": 6.551, "c": 7.837, "alpha": 76.84, "beta": 73.2, "gamma": 64.4}, "sites": [["Li", "2i", 0.1555, 0.2522, 0.1541], ["Li", "2i", 0.1935, 0.3758, 0.4702], ["Li", "2i", 0.258, 0.501, 0.8277], ["Li", "2i", 0.3264, 0.5608, 0.1144], ["Pb", "2i", 0.276, 0.9861, 0.8537], ["Pb", "2i", 0.2794, 0.7629, 0.4719], ["O", "2i", 0.0413, 0.5971, 0.6413], ["O", "2i", 0.0585, 0.7701, 0.9617], ["O", "2i", 0.4504, 0.2746, 0.9992], ["O", "2i", 0.4662, 0.4389, 0.3438]]}}, "notes_on_the_results": {"notes": ["DFT reaches this structure both by itself and after a learned potential has taken the relaxation's first steps. No distortion of lower symmetry was looked for, except any that an order of spins or orbitals brings, so the crystal may be unstable against one.", "Through its 3 O, Li1 shares an edge with 1 Li, and corners with 6 Li (Li–O–Li 84 to 159°) and 4 Pb. Through its 3 O, Li2 shares edges with 1 Li and 1 Pb, and corners with 6 Li (Li–O–Li 94 to 172°) and 2 Pb. Through their 4 O, Li3 and Li4 each share edges with 3 Li and 1 Pb, and corners with 4 Li (Li–O–Li 84 to 172°) and 4 Pb. Through its 3 O, Pb1 shares edges with 1 Li and 1 Pb, and corners with 8 Li. Through its 3 O, Pb2 shares edges with 2 Li and 1 Pb, and corners with 6 Li.", "No moments survive from a start with parallel spins.", "The band gap is direct, at Γ. The conduction bands are as low at a point near k = (0.11, 0.11, 0.1), to within 0.01 eV. Here k is in the reciprocal axes of the conventional cell."]}, "run_times": {"relaxation_and_ground_state": ["The learned potential PET-MAD, first guess at the structure, which DFT may not use (20 atoms): 13 s on 4 vCPUs (Intel Xeon).", "r²SCAN single point, 3 runs (20 atoms): from 7 s (48 k-points, spin-polarised) to 10 s (168 k-points) on 16 vCPUs, summing to 25 s.", "r²SCAN single point (20 atoms, 24 k-points): 15 s on 4 vCPUs (Intel Xeon).", "r²SCAN relaxation, 3 runs (20 atoms): from 5 s (24 k-points, 2 steps) to 13 s (36 k-points, 7 steps) on 16 vCPUs, summing to 26 s.", "r²SCAN single point with band energies, 3 runs (20 atoms, 48 k-points): from 9 s (bands at 8 k-points) to 13 s (bands at 154 k-points) on 16 vCPUs (Intel Xeon), summing to 31 s.", "r²SCAN+SOC single point with band energies (20 atoms, 24 k-points, bands at 13 k-points): 21 s on 16 vCPUs (Intel Xeon).", "Together these used 29 vCPU-minutes."]}}